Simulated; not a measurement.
{"series": "Guests put into the same voids of amorphous W₂C, in which only the guest changes", "guest": "K", "host": "amorphous W₂C", "what": "One extra K atom, put in turn into each cell's roomiest void and the roomiest that lies 4.5 Å or more from that, and the lowest way that was found out of the place in which it comes to rest. That can be the site of a host atom, which it has pushed away. These are single hops, often uphill or with neighbours moving too, and not a path across the film.", "method": "Plane-wave PAW DFT in our DFT code, in neutral cells at the host's own lattice, with a Gaussian smearing of 0.1 eV and no vibrational terms. r²SCAN relaxed the atoms to about 0.025 eV/Å, and ran climbing-image elastic bands to 0.06, at the one k-point (¼, ¼, ¼) and without the program's default test that a top has only one unstable direction. Its energies are single points with a search for lower electronic states, on a shifted 2×2×2 mesh, with a smooth cutoff centred on 510 eV, and are extrapolated to no smearing. PBEsol and RPBE have the same structures, scaled to the host's volume in that functional, with no relaxation or search of their own, so a very low barrier can come out negative. They start from r²SCAN's state, or for a foreign guest from V to Ni afresh, with a moment on it.", "search": "The learned potential PET-MAD-S 1.6 let the guest fall, up to six times, to any lower state that it found within 2 Å or behind a barrier under 0.3 eV. It then pulled it in up to 16 directions until it rested in a well 2 Å or more away, and relaxed up to six of those paths. r²SCAN ran up to four of the lowest. From r²SCAN's start, another learned potential then made bands to up to 32 points around the guest, and r²SCAN ran up to three of the lowest. Where r²SCAN met a lower start, both searches proposed again from there, for up to six rounds in all. r²SCAN's lowest band from the last start that moves the guest 1.8 Å or more is given, with any that ends in a well preferred.", "definitions": "The solution energy is the cell's with the guest, less the host's and that of an atom of the guest's element. Where the host relaxed to a lower state once the guest was taken out, that state is the reference (host_settled_by_eV). The barrier is the path's top over its start, and the top over the element is the sum of those two. Any settling of the glass along the path counts in its top and end. Where the guest's resting place includes the chief moves of a still lower state, which the same cell reached once a guest was taken out in another run, that one is the reference (host_settled_in_another_run_by_eV). An element's reference is its crystal, relaxed in each functional: body-centred cubic K. A rate is (kT/h) exp(−barrier/kT), with that prefactor assumed, for a guest that is already at the start. It ignores the hop back, and so is no rate of diffusion. Neighbours lie within 0.45 Å of the sum of the two covalent radii. Charges and volumes are Bader's, and are null where the program warned of unstable basins at or beside the guest, and for Be, whose charges proved erratic. Moments are Hirshfeld's, and in a host that is otherwise no magnet a small one on the cell alone may be an artefact. atoms_near lists those within 3.6 Å of the guest, by their x, y and z from it in Å. band is at the one k-point, and gives each image's distance of the guest from its start in Å, and its energy in eV. Of the other bands, an unfinished one was usually stopped as too high, so its top is no saddle, and one to no well ends under 0.05 eV below its top. band's_warnings are the program's own codes. estimated_change_at_a_relaxed_volume_eV comes from the pressures and the bulk modulus, and isn't included in any value.", "lab_check": "This missed its check. It rests on three loose measurements of Cu's activation energy, with a mark of 25% on average. The last probably includes the energy of solution, and our mean top over the element is 58% under it. We found no value that we could use for amorphous Ta–N, Ta–Si–N, Ti–Si–N, W–N or a carbide. In 32 scored cases in metallic glasses the same barrier was on average 53% off, and too low in all. So these single hops' barriers and rates shouldn't be taken for those of long-range diffusion. No solution energy was checked.", "known_errors": "Sites differ, so in nitrides and carbides a case's mean solution energy has a standard error of about 0.24 eV (34% of its typical size), and its mean barrier one of 0.23 eV (18%). In other hosts those are 0.16 eV (26%) and 0.18 eV (16%). A missed path leaves a barrier too high, and a missed site leaves a solution energy too high and usually its barrier too low. A settling of the glass that no run exposed counts as binding, and leaves a solution energy too low. The later rounds of the search lowered the first round's top by over 0.1 eV in 161 of 791 voids. In 5% of hops the motion across the top is chiefly the host's, so the barrier of the guest's own step may differ. In 15 cases, a search twice as hard from another seed moved 90 solution energies by a mean of 0.24 eV (31% of their mean size): 22 down and 14 up by over 0.1 eV, and at worst by 2.0. It moved 88 barriers by a mean of 0.29 eV (22% of their mean size): 22 down and 24 up by over 0.1 eV, and at worst by 2.5. It moved those 15 cases' mean barriers by a mean of 0.16 eV (12% of their mean size). Going from the one k-point to the mesh moved 1309 barriers of voids and vacancies by a mean of 0.05 eV (5% of their mean size), and a 3×3×3 mesh then moved 16 voids' barriers by a mean of 0.02 eV (1% of their mean size). VASP's r²SCAN, on the same structures, differed from 23 barriers by a mean of 0.005 eV (0.5% of their mean size). The test of a top's order left 13 voids' barriers unchanged, 12 of them in metallic glasses. Three more, in trial cells of nitrides, gave no comparison, as the repeat found a lower start. No larger cell was tried.", "the_host": {"cells": "3 periodic cells with no surface, chosen from four or five for a low energy and no strong Bragg peak, though so small a cell can be partly ordered or demixed. Learned potentials quenched them from the melt (NEP89, under 1 GPa, at about 200 and 800 K/ps). The learned PET-MAD-S 1.6 annealed each briefly and kept whichever of 510 or more local disturbances, swaps of unlike atoms among them, lowered it, and r²SCAN relaxed it to about zero stress. Such a glass can still settle further, and a deposited film can be more porous, less pure or crystalline.", "atoms_in_a_cell": {"C": 36, "W": 72}, "in_r²SCAN_without_spin": {"density_g_cm3": 16.52, "one_cell's_rough_bulk_modulus_GPa": 310, "states_at_the_Fermi_level_per_eV_and_atom": 0.44, "mean_Bader_charges_e": {"C": -1.6, "W": 0.8}}}, "over_the_voids": {"solution_energy_eV": {"count": 6, "mean": {"r²SCAN": 5.3, "PBEsol": 5.22, "RPBE": 5.51}, "r²SCAN's_range": [3.82, 6.38], "r²SCAN's_standard_error": 0.39, "methods'_agreement_beyond_0.05_eV": {"on_each_member's_sign": {"agree": 6, "disagree": 0}, "on_each_pair's_order": {"agree": 14, "disagree": 1}}}, "barrier_eV": {"count": 4, "mean": {"r²SCAN": 2.97, "PBEsol": 2.94, "RPBE": 2.84}, "r²SCAN's_range": [1.28, 5.98], "r²SCAN's_standard_error": 1.07, "methods'_agreement_beyond_0.05_eV": {"on_each_member's_sign": {"agree": 4, "disagree": 0}, "on_each_pair's_order": {"agree": 6, "disagree": 0}}}, "top_over_the_element_eV": {"count": 4, "mean": {"r²SCAN": 8.8, "PBEsol": 8.55, "RPBE": 8.87}, "r²SCAN's_range": [11.81], "r²SCAN's_standard_error": 1.01, "methods'_agreement_beyond_0.05_eV": {"on_each_member's_sign": {"agree": 4, "disagree": 0}, "on_each_pair's_order": {"agree": 6, "disagree": 0}}}}, "voids": [{"cell": 1, "solution_energy_eV": {"r²SCAN": 6.38, "PBEsol": 6.31, "RPBE": 6.67}, "barrier_eV": {"r²SCAN": 1.28, "PBEsol": 1.26, "RPBE": 1.18}, "top_over_the_element_eV": {"r²SCAN": 7.66, "PBEsol": 7.58, "RPBE": 7.85}, "end_over_start_eV": {"r²SCAN": 0.48, "PBEsol": 0.8, "RPBE": 0.47}, "log10_of_the_hop's_rate_per_s": {"100 °C": {"r²SCAN": -4.4, "PBEsol": -4.2, "RPBE": -3.0, "spread": 1.4}, "400 °C": {"r²SCAN": 3.6, "PBEsol": 3.7, "RPBE": 4.3, "spread": 0.7}}, "host_settled_in_another_run_by_eV": {"r²SCAN": 0.63}, "in_r²SCAN": {"start's_distance_from_the_void_Å": 1.4, "at_the_start": {"neighbours": {"C": {"count": 5, "shortest_Å": 2.39, "mean_Å": 2.65}, "W": {"count": 15, "shortest_Å": 2.66, "mean_Å": 3.38}}, "charge_e": 0.53, "volume_Å³": 12.5, "moment_μB": 0.0, "atoms_near": "C -1.54 1.44 -1.12; C 0.02 -2.38 -0.89; C 2.55 -0.04 -0.06; C -0.13 -1.31 2.19; W -0.95 0.69 2.39; W 1.79 -0.51 1.91; W -2.39 -0.50 -1.22; W 0.17 1.40 -2.38; W 2.05 -1.84 -0.94; W -0.75 3.09 -0.07; C -2.74 -1.59 0.53; W 0.44 -3.19 1.02; W -0.47 -1.71 -2.89; C -0.89 2.79 2.05"}, "host_atoms_displaced_over_1_Å_at_the_start": {"C": 1, "W": 1}, "rise_in_the_cell's_pressure_on_insertion_GPa": 4.61, "estimated_change_at_a_relaxed_volume_eV": {"solution_energy": -0.27, "barrier": -0.09}, "at_the_top": {"neighbours": {"C": {"count": 4, "shortest_Å": 2.28, "mean_Å": 2.63}, "W": {"count": 13, "shortest_Å": 2.36, "mean_Å": 3.23}}, "charge_e": 0.5, "volume_Å³": 12.4, "moment_μB": 0.0, "atoms_near": "C 2.09 -0.48 0.78; C -2.04 0.96 0.56; W -1.21 1.47 -1.39; W 1.38 -2.30 -0.07; C -0.80 -2.59 -0.15; W 0.96 -0.87 2.58; W -2.90 -0.72 -0.10; W 2.84 0.10 -1.11; W 2.39 1.41 1.53; C 0.98 2.88 0.95; W -1.23 -2.09 -2.22; W -1.90 0.42 2.66; W 1.32 2.82 -1.09; W -1.44 2.87 0.91; C 2.21 -1.61 -1.97; C -0.97 -1.58 2.82"}, "moving_most_across_the_top": "the guest", "at_the_end": {"neighbours": {"C": {"count": 5, "shortest_Å": 2.51, "mean_Å": 2.79}, "W": {"count": 15, "shortest_Å": 2.93, "mean_Å": 3.41}}, "charge_e": 0.61, "volume_Å³": 13.7, "moment_μB": 0.0}, "jump_Å": 2.16, "neighbours_left_behind": 8, "other_atoms_that_moved_over_1_Å": ["W 2.1"], "band": [[0.0, 0.0], [0.3, 0.09], [0.5, 0.19], [0.7, 0.68], [0.9, 1.17], [1.2, 1.34], [1.6, 1.11], [2.0, 1.0], [2.1, 0.79], [2.2, 0.53], [2.2, 0.5]], "other_bands'_tops_eV": ["1.34", "1.69"], "moved_with_spin": false, "rise_in_the_cell's_pressure_from_start_to_top_GPa": 0.65}}, {"cell": 1, "took_the_site_of_a_host_atom": "W", "doubts": ["Some of these results are doubtful; see the notes after them."], "solution_energy_eV": {"r²SCAN": 5.82, "PBEsol": 5.6, "RPBE": 5.98}, "barrier_eV": {"r²SCAN": 5.98, "PBEsol": 5.73, "RPBE": 5.79}, "top_over_the_element_eV": {"r²SCAN": 11.81, "PBEsol": 11.33, "RPBE": 11.77}, "end_over_start_eV": {"r²SCAN": 4.84, "PBEsol": 4.71, "RPBE": 4.65}, "log10_of_the_hop's_rate_per_s": {"100 °C": {"r²SCAN": -67.9, "PBEsol": -64.4, "RPBE": -65.3, "spread": 3.5}, "400 °C": {"r²SCAN": -31.6, "PBEsol": -29.7, "RPBE": -30.2, "spread": 1.9}}, "host_settled_in_another_run_by_eV": {"r²SCAN": 0.63}, "in_r²SCAN": {"start's_distance_from_the_void_Å": 2.2, "at_the_start": {"neighbours": {"C": {"count": 4, "shortest_Å": 2.59, "mean_Å": 2.81}, "W": {"count": 13, "shortest_Å": 2.84, "mean_Å": 3.25}}, "charge_e": 0.57, "volume_Å³": 13.9, "moment_μB": 0.0, "atoms_near": "C 0.71 -2.46 -0.32; C 0.22 -0.94 2.50; W 0.92 2.37 1.25; W -1.52 -2.46 0.11; W -2.26 1.81 0.00; W 2.41 -1.23 -1.16; C -0.56 2.90 -0.30; C -2.74 -0.94 -0.84; W -0.38 2.16 -2.26; W -1.93 -0.03 -2.51; W 2.18 0.04 2.43; W 1.13 -2.59 1.76; C -2.72 0.89 1.90; W -0.58 0.77 3.33; W -0.01 -2.65 -2.24; W 1.12 -0.19 -3.28"}, "host_atoms_displaced_over_1_Å_at_the_start": {"C": 6, "W": 3}, "rise_in_the_cell's_pressure_on_insertion_GPa": 5.19, "estimated_change_at_a_relaxed_volume_eV": {"solution_energy": -0.37, "barrier": 0.01}, "at_the_top": {"neighbours": {"C": {"count": 5, "shortest_Å": 2.43, "mean_Å": 2.68}, "W": {"count": 12, "shortest_Å": 2.49, "mean_Å": 3.17}}, "charge_e": 0.51, "volume_Å³": 12.5, "moment_μB": 0.0, "atoms_near": "C -1.47 1.93 -0.12; C 2.31 0.24 0.86; W 0.51 -0.73 -2.33; W 1.00 -1.18 2.13; C -0.09 0.74 2.61; C -1.02 -2.37 0.96; W -2.33 0.07 -1.50; W 1.51 1.95 1.52; C -0.93 0.71 -2.80; W -2.02 1.65 1.88; W -1.63 -0.93 2.69; W -0.36 2.71 -1.84; W 3.03 -1.37 -0.09; W -2.96 -1.58 0.32; W 1.00 -3.23 0.41; W -0.97 -2.96 -1.50; C 2.60 -0.92 -2.24"}, "moving_most_across_the_top": "W, 2.8 Å from the guest", "at_the_end": {"neighbours": {"C": {"count": 5, "shortest_Å": 2.41, "mean_Å": 2.57}, "W": {"count": 13, "shortest_Å": 2.57, "mean_Å": 3.24}}, "charge_e": 0.53, "volume_Å³": 12.1, "moment_μB": 0.0}, "jump_Å": 3.29, "neighbours_left_behind": 9, "other_atoms_that_moved_over_1_Å": ["W 1.7", "W 1.3", "C 1.2", "W 1.2"], "band": [[0.0, 0.0], [0.4, 0.27], [0.7, 2.1], [1.2, 3.45], [2.1, 5.2], [3.0, 5.67], [3.1, 5.83], [3.1, 4.81], [3.2, 4.37], [3.2, 4.54], [3.3, 4.7]], "band's_warnings": ["neb_end_point"], "moved_with_spin": false, "rise_in_the_cell's_pressure_from_start_to_top_GPa": -0.07}, "notes_on_the_results": {"doubts": ["The motion across the top is chiefly that of other atoms, so the barrier of the hopping atom's own step may differ."]}}, {"cell": 2, "took_the_site_of_a_host_atom": "W", "no_barrier": "The search confirmed no path to another well. That sets no bound on its barrier.", "solution_energy_eV": {"r²SCAN": 3.82, "PBEsol": 4.1, "RPBE": 4.03}, "in_r²SCAN": {"start's_distance_from_the_void_Å": 2.3, "at_the_start": {"neighbours": {"C": {"count": 4, "shortest_Å": 2.6, "mean_Å": 2.68}, "W": {"count": 16, "shortest_Å": 2.85, "mean_Å": 3.47}}, "charge_e": 0.64, "volume_Å³": 14.1, "moment_μB": 0.0, "atoms_near": "C -0.40 -0.73 2.47; C -2.61 -0.01 -0.14; C 1.56 -1.88 -1.00; W -2.11 0.15 1.91; C -0.82 -1.33 -2.40; W 1.88 -0.22 -2.19; W 2.69 -0.97 0.47; W -2.12 1.94 -0.68; C 0.23 2.47 2.20; W 2.76 1.95 -0.66; W 0.47 2.57 -2.26; C -1.45 1.77 -2.62; C 2.64 0.05 2.30; W -0.93 -2.82 1.93; W 0.39 3.51 0.45; W -1.41 -3.06 -1.16; W 1.00 -3.42 0.15; W 1.44 -1.51 2.93"}, "host_atoms_displaced_over_1_Å_at_the_start": {"C": 1, "W": 2}, "rise_in_the_cell's_pressure_on_insertion_GPa": 7.15, "estimated_change_at_a_relaxed_volume_eV": {"solution_energy": -0.69}}}, {"cell": 2, "took_the_site_of_a_host_atom": "W", "no_barrier": "The search confirmed no path to another well. That sets no bound on its barrier.", "solution_energy_eV": {"PBEsol": 4.78, "RPBE": 4.9}, "in_r²SCAN": {"start's_distance_from_the_void_Å": 1.7, "at_the_start": {"neighbours": {"C": {"count": 5, "shortest_Å": 2.37, "mean_Å": 2.75}, "W": {"count": 14, "shortest_Å": 2.87, "mean_Å": 3.34}}, "charge_e": 0.61, "volume_Å³": 13.6, "moment_μB": 0.0, "atoms_near": "C -2.07 1.04 0.53; C 2.14 -1.07 -0.36; C 1.52 2.08 0.32; W 2.41 0.77 -1.35; W 1.21 -2.63 0.65; W -2.55 0.32 -1.54; W -2.76 -0.84 1.05; W -1.43 1.36 2.49; C -1.02 2.35 -1.89; C 0.40 0.50 3.12; W 1.55 -1.71 -2.29; W -0.42 -1.58 2.91; W -1.62 3.00 -0.04; W 3.23 -0.16 1.12; C -0.80 -3.29 0.54; W 1.88 1.80 2.35; W 0.98 3.10 -1.43; W -0.65 -3.14 -1.63"}, "host_atoms_displaced_over_1_Å_at_the_start": {"C": 3, "W": 1}, "rise_in_the_cell's_pressure_on_insertion_GPa": 6.31, "estimated_change_at_a_relaxed_volume_eV": {"solution_energy": -0.54}}}, {"cell": 3, "barrier_eV": {"PBEsol": 1.62, "RPBE": 1.56}, "end_over_start_eV": {"PBEsol": 1.03, "RPBE": 0.75}, "log10_of_the_hop's_rate_per_s": {"100 °C": {"r²SCAN": -9.6, "PBEsol": -9.0, "RPBE": -8.2, "spread": 1.4}, "400 °C": {"r²SCAN": 0.7, "PBEsol": 1.0, "RPBE": 1.5, "spread": 0.8}}, "in_r²SCAN": {"start's_distance_from_the_void_Å": 0.6, "at_the_start": {"neighbours": {"C": {"count": 3, "shortest_Å": 2.36, "mean_Å": 2.7}, "W": {"count": 12, "shortest_Å": 2.53, "mean_Å": 3.06}}, "charge_e": 0.45, "volume_Å³": 12.2, "moment_μB": 0.0, "atoms_near": "C 0.49 0.17 -2.30; W 2.15 -1.25 0.46; W -0.44 -1.50 2.22; C -1.98 1.86 0.07; W -0.29 2.43 1.30; W -2.51 0.22 1.20; W 0.06 -1.95 -2.24; W -1.68 0.53 -2.46; C -1.89 -1.60 -1.76; W 0.73 2.23 -2.06; W 2.49 1.91 0.40; W 2.55 -0.26 -2.04; W -1.93 -2.65 0.10; W 1.51 0.05 2.91; C 1.55 2.03 2.44"}, "host_atoms_displaced_over_1_Å_at_the_start": {"C": 1}, "rise_in_the_cell's_pressure_on_insertion_GPa": 4.29, "estimated_change_at_a_relaxed_volume_eV": {"solution_energy": -0.25, "barrier": -0.07}, "at_the_top": {"neighbours": {"C": {"count": 3, "shortest_Å": 2.35, "mean_Å": 2.65}, "W": {"count": 12, "shortest_Å": 2.52, "mean_Å": 3.13}}, "charge_e": 0.46, "volume_Å³": 12.5, "moment_μB": 0.0, "atoms_near": "C 0.08 -0.45 -2.31; W -0.89 0.96 2.16; C -2.33 1.08 -0.05; W 1.81 -2.00 0.51; W 2.43 1.27 0.49; W 0.23 1.63 -2.37; W -0.66 -2.09 2.01; W -2.17 0.02 -2.10; C 1.30 1.28 2.43; W -2.83 -0.62 0.96; W 2.19 -0.92 -2.06; W -0.30 -2.54 -2.16; W 1.22 -0.66 3.05; C 2.94 0.98 -1.58"}, "moving_most_across_the_top": "the guest", "at_the_end": {"neighbours": {"C": {"count": 5, "shortest_Å": 2.49, "mean_Å": 2.84}, "W": {"count": 15, "shortest_Å": 2.61, "mean_Å": 3.38}}, "charge_e": 0.56, "volume_Å³": 13.5, "moment_μB": 0.0}, "jump_Å": 2.01, "neighbours_left_behind": 4, "other_atoms_that_moved_over_1_Å": ["W 1.5"], "band": [[0.0, 0.0], [0.1, 0.19], [0.4, 1.18], [0.8, 1.64], [1.5, 1.24], [2.0, 0.79], [2.0, 0.67]], "other_bands'_tops_eV": ["2.48 (unfinished)", "3.05 (unfinished)"], "moved_with_spin": false, "rise_in_the_cell's_pressure_from_start_to_top_GPa": 0.53}}, {"cell": 3, "took_the_site_of_a_host_atom": "W", "solution_energy_eV": {"r²SCAN": 5.21, "PBEsol": 5.04, "RPBE": 5.41}, "barrier_eV": {"r²SCAN": 2.97, "PBEsol": 3.14, "RPBE": 2.82}, "top_over_the_element_eV": {"r²SCAN": 8.18, "PBEsol": 8.18, "RPBE": 8.23}, "end_over_start_eV": {"r²SCAN": 2.49, "PBEsol": 2.72, "RPBE": 2.36}, "log10_of_the_hop's_rate_per_s": {"100 °C": {"r²SCAN": -27.2, "PBEsol": -29.5, "RPBE": -25.2, "spread": 4.3}, "400 °C": {"r²SCAN": -9.1, "PBEsol": -10.3, "RPBE": -8.0, "spread": 2.3}}, "in_r²SCAN": {"start's_distance_from_the_void_Å": 2.9, "at_the_start": {"neighbours": {"C": {"count": 3, "shortest_Å": 2.45, "mean_Å": 2.65}, "W": {"count": 14, "shortest_Å": 2.75, "mean_Å": 3.24}}, "charge_e": 0.51, "volume_Å³": 12.7, "moment_μB": 0.0}, "host_atoms_displaced_over_1_Å_at_the_start": {"C": 1, "W": 2}, "rise_in_the_cell's_pressure_on_insertion_GPa": 5.15, "estimated_change_at_a_relaxed_volume_eV": {"solution_energy": -0.37, "barrier": -0.2}, "at_the_top": {"neighbours": {"C": {"count": 4, "shortest_Å": 2.51, "mean_Å": 2.78}, "W": {"count": 13, "shortest_Å": 2.46, "mean_Å": 3.23}}, "charge_e": 0.55, "volume_Å³": 13.1, "moment_μB": 0.0, "atoms_near": "W 1.11 1.09 -1.91; C -2.33 -0.69 -0.64; C -1.43 2.15 0.17; W -1.64 -1.67 1.78; C 1.05 1.23 2.53; W -1.11 1.63 2.27; W 0.83 -2.77 0.83; C -0.67 0.70 -2.86; W 2.06 -1.46 -1.74; W 0.92 -0.86 2.86; W -3.08 1.01 0.41; W 0.20 3.29 0.29; W 2.99 -1.16 0.92; C 0.83 -3.10 -1.31; W -2.03 -0.93 -2.67; C -1.17 -0.19 3.30; W -1.28 -3.23 -0.77"}, "moving_most_across_the_top": "C, 2.5 Å from the guest", "at_the_end": {"neighbours": {"C": {"count": 3, "shortest_Å": 2.52, "mean_Å": 2.66}, "W": {"count": 15, "shortest_Å": 2.51, "mean_Å": 3.33}}, "charge_e": 0.56, "volume_Å³": 13.3, "moment_μB": 0.0}, "jump_Å": 2.53, "neighbours_left_behind": 8, "other_atoms_that_moved_over_1_Å": ["W 2.0", "C 1.4"], "band": [[0.0, 0.0], [0.1, 0.52], [0.3, 1.54], [1.1, 2.41], [1.7, 2.08], [2.0, 2.76], [2.5, 2.3]], "other_bands'_tops_eV": ["4.98 (unfinished)"], "moved_with_spin": false, "rise_in_the_cell's_pressure_from_start_to_top_GPa": 1.25}}], "run_times": ["a search for paths on the learned potential PET-MAD-S 1.6 (109 atoms): 2,923 s on 16 vCPUs (Intel Xeon).", "r²SCAN relaxations and elastic bands in our DFT code, for a guest in a void, 10 runs (109 atoms): 11 to 102 s each on one H100.", "searches for saddles and their ends with a learned potential, and not DFT, 7 runs (109 atoms): 5 to 35 s each on one shared H100.", "a search for paths on the learned potential PET-MAD-S 1.6, 4 runs (109 atoms): 602 to 2,258 s each on 4 vCPUs (AMD EPYC, Intel Xeon).", "searches for lower electronic states, and single points in r²SCAN, PBEsol and RPBE, in our DFT code, 7 runs (108 to 109 atoms): 28 to 89 s each on one H100.", "r²SCAN relaxation of an element's crystal in our DFT code (1 atoms): 8 s on 8 vCPUs (AMD EPYC).", "PBEsol relaxation of an element's crystal in our DFT code (1 atoms): 7 s on 8 vCPUs (AMD EPYC).", "RPBE relaxation of an element's crystal in our DFT code (1 atoms): 8 s on 8 vCPUs (AMD EPYC).", "searches for lower electronic states, and single points in r²SCAN, PBEsol and RPBE, in our DFT code, 3 runs (108 atoms): 27 to 38 s each on one H200."]}